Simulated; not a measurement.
{"formula": "Ba2Sr", "space_group": "I4/mmm", "property": "orbital make-up of the electronic states", "method": {"name": "r²SCAN, with Löwdin's projections of the states", "program": "our DFT code", "known_error": "In our tests on 61 crystals, our DFT code and VASP agreed within 0.05 eV on a centre and 1 point on a share nine times in ten, but another choice of orbitals often changes a share by 10 to 60% of itself, and typically moves a centre by 0.1 eV, or by 0.3 for an early metal's d and 0.7 for a metal's p."}, "notes": ["Our DFT code projects the states on free atoms' orbitals, made orthogonal by Löwdin's method, and our own script averages over energy, so counts and shares are approximate."], "caution": "The crystal's structure or ground state is in some doubt; see the notes after the results.", "values": {"filled_shells": null, "shares_at_the_fermi_level_percent": null}, "structure": {"cell": {"a": 5.009, "c": 15.309}, "sites": [["Ba", "4e", 0, 0, 0.3381], ["Sr", "2a", 0, 0, 0]], "relaxed_in": "r²SCAN", "starting_structure": "a calculated one from the Alexandria database"}, "ground_state": {"method": "r²SCAN", "program": "our DFT code", "energy_above_hull_meV_per_atom": 1, "magnetic_order": "ferromagnetic"}, "notes_on_the_results": {"notes": ["A run for this analysis departs from the ground state's: the energy differs by over 25 meV per atom. So one of the two isn't converged, or they are in different states. For that reason its figures, which follow, don't count as the crystal's values. Filled states per atom, of the shells that this analysis covers, with their centre, and in brackets their mean energies around the 10% and the 90% mark: Ba 5p, 6.0 electrons at −14.71 eV (−14.84 to −14.62). Energies are from the Fermi level, and states are counted down to −17 eV. A shell may have gaps between its marks, and a little weight in a distant band can pull either one far out.", "A run for this analysis departs from the ground state's: the energy differs by over 25 meV per atom. So one of the two isn't converged, or they are in different states. For that reason its figures, which follow, don't count as the crystal's values. States at the Fermi level, per eV and per atom of each element: Ba 5d 0.742 and Sr 4d 0.513. So the states there are 66% Ba 5d, 23% Sr 4d and 11% in other orbitals. The d shells of Ba and Sr are wide enough to take in part of their neighbours' states, so their shares can be too high. All the states, of both spins, per eV and atom: 0.745 at the Fermi level. Below it they average 1.634 over 0.3 eV and 1.043 over 1.5 eV, and above it 1.518 and 2.071. Averaged over about 0.1 eV, the curve that gives those means has 1.231 at its own Fermi level, so the figures at the Fermi level depend much on how the states are smeared and sampled. Within 1.5 eV of the Fermi level, and averaged over about 0.1 eV, that density is highest (2.67) at +0.65 eV. It is lowest (0.52) at the lower end of that range.", "The remaining notes are on the crystal's structure and ground state.", "The crystal's relaxation moved far from the starting structure.", "DFT often gives a metal weak moments that the real one lacks, so this one's may not be real."]}, "run_times": {"this_property": ["Our DFT code, r²SCAN single point with density of states, 4 runs (3 atoms, 14×14×14 k-mesh for the density of states, spin-polarised): from 19 s to 55 s (both of those: 11×11×11 k-mesh) on 16 vCPUs, summing to 2.0 min.", "Of these, the runs added for the analysis of the shells (methods run: r²SCAN) used 13 vCPU-minutes.", "Of these, the runs added for the analysis of the Fermi level (methods run: r²SCAN) used 20 vCPU-minutes.", "A calculation may also rest on runs that weren't added for it."]}}